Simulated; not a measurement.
{"formula": "C13H15Fe2O6PS2", "space_group": "P-1", "property": "Bader charges", "method": {"name": "r²SCAN+rVV10, with Bader's analysis of the density", "program": "our DFT code", "known_error": "In our tests on over 100 crystals, our DFT code's and VASP's mean charges of an element differed by 0.01 e in the median, and by about 0.3 e at most, in perchlorates, where our DFT code's match a calculation with all the electrons."}, "notes": ["Sites are numbered by element in the order of the structure's list, and are given only where an element's atoms differ by 0.05 e or more.", "A Bader charge is not an oxidation state: in a salt it's usually smaller, and in an alloy it also counts how the atoms share the space.", "Our own script averages the atoms' charges, and gives any maximum of the density on a bond between two like atoms of a non-metal or metalloid to those atoms.", "The remaining notes are on the crystal's structure and ground state.", "In a crystal of molecules, the gap in r²SCAN+rVV10 was typically 35 to 45% narrower than by G₀W₀ in our tests."], "values": {"mean_charges_e": {"Fe": 0.74, "H": 0.06, "C": 0.28, "P": 1.92, "O": -1.21, "S": -0.32}, "charges_of_unlike_sites_e": {"Fe1": 0.79, "Fe2": 0.68, "H1": 0.05, "H2": 0.09, "H3": 0.07, "H4": 0.06, "H5": 0.09, "H6": 0.05, "H7": 0.08, "H8": 0.07, "H9": 0.03, "H10": 0.05, "H11": 0.05, "H12": 0.04, "H13": 0.05, "H14": 0.03, "H15": 0.07, "C1": 1.01, "C2": 1.0, "C3": -0.71, "C4": 0.99, "C5": 0.91, "C6": -0.7, "C7": 1.05, "C8": -0.69, "C9": -0.1, "C10": 0.01, "C11": -0.1, "C12": 0.01, "C13": 0.91, "S1": -0.35, "S2": -0.28}, "mean_basin_volumes_Å3": {"Fe": 9.7, "H": 6.4, "C": 9.7, "P": 9.2, "O": 19.6, "S": 22.1}}, "structure": {"cell": {"a": 8.819, "b": 10.012, "c": 10.819, "alpha": 105.65, "beta": 93.36, "gamma": 112.4}, "sites": [["Fe", "2i", 0.0621, 0.2574, 0.2816], ["Fe", "2i", 0.299, 0.1829, 0.3236], ["H", "2i", 0.0265, 0.1654, 0.8953], ["H", "2i", 0.0157, 0.6887, 0.1437], ["H", "2i", 0.0452, 0.1869, 0.7382], ["H", "2i", 0.2783, 0.8855, 0.443], ["H", "2i", 0.2787, 0.7402, 0.3057], ["H", "2i", 0.2881, 0.9244, 0.0201], ["H", "2i", 0.3041, 0.7712, 0.0659], ["H", "2i", 0.3031, 0.3048, 0.9731], ["H", "2i", 0.3139, 0.3984, 0.7642], ["H", "2i", 0.3487, 0.524, 0.6729], ["H", "2i", 0.4011, 0.5998, 0.9547], ["H", "2i", 0.4578, 0.9171, 0.3687], ["H", "2i", 0.4708, 0.9562, 0.1239], ["H", "2i", 0.4606, 0.7346, 0.8718], ["H", "2i", 0.4717, 0.6517, 0.3383], ["C", "2i", 0.0117, 0.3036, 0.4384], ["C", "2i", 0.0291, 0.6406, 0.7833], ["C", "2i", 0.0246, 0.8047, 0.1823], ["C", "2i", 0.1144, 0.9178, 0.7735], ["C", "2i", 0.2424, 0.1511, 0.4681], ["C", "2i", 0.3216, 0.8628, 0.3506], ["C", "2i", 0.3295, 0.4778, 0.1546], ["C", "2i", 0.3356, 0.8931, 0.0982], ["C", "2i", 0.3455, 0.3362, 0.0776], ["C", "2i", 0.4077, 0.4999, 0.7503], ["C", "2i", 0.4424, 0.5335, 0.2844], ["C", "2i", 0.4728, 0.6332, 0.881], ["C", "2i", 0.4934, 0.7883, 0.6521], ["P", "2i", 0.2411, 0.9373, 0.2396], ["O", "2i", 0.0135, 0.661, 0.4576], ["O", "2i", 0.1008, 0.5823, 0.8234], ["O", "2i", 0.2029, 0.1241, 0.5618], ["O", "2i", 0.2347, 0.0281, 0.8066], ["O", "2i", 0.244, 0.5355, 0.1186], ["O", "2i", 0.3568, 0.7743, 0.6324], ["S", "2i", 0.1972, 0.1756, 0.1273], ["S", "2i", 0.3237, 0.4238, 0.3877]], "relaxed_in": "r²SCAN+rVV10", "starting_structure": "a measured one from the Crystallography Open Database"}, "ground_state": {"method": "r²SCAN+rVV10", "program": "our DFT code", "energy_above_hull_meV_per_atom": 259, "magnetic_order": "none"}, "notes_on_the_results": {"notes": ["The remaining notes are on the crystal's structure and ground state.", "Its volume ends 6% smaller than in the measured structure from which it began. The calculation leaves out thermal and zero-point expansion."]}, "run_times": {"this_property": ["Our DFT code, r²SCAN+rVV10 single point with Bader charges (78 atoms, 60 k-points): 2.0 min on 16 vCPUs (Intel Xeon)."]}}